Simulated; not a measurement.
{"formula": "Ag2Cr2O7", "space_group": "P-1", "property": "Seebeck coefficient against doping and temperature", "of": {"carriers": "holes"}, "method": {"name": "Boltzmann equation at a constant relaxation time, on HSE06's bands with spin–orbit coupling, as our own script fitted them to its levels and r²SCAN's", "program": "The DFT code and BoltzTraP2 26.3.1", "known_error": "In our only tests with gaps over 1 eV in r²SCAN, on three oxides and TiCoSb, whose gaps reach 2.2 eV, it fell short of all 14 measured coefficients, typically by a third."}, "notes": ["BoltzTraP2 interpolated the bands from 341 k-points that symmetry leaves distinct, and misses further points near the edges by about 1 meV.", "Each mass is that of one parabolic band with as many holes and the same conductivity or Seebeck coefficient.", "The values without an axis are for grains of all orientations side by side. In so low a symmetry the axes are the conductivity's principal ones, which are found anew at each doping and temperature.", "While one sign of carrier conducts, the coefficient depends on how the relaxation time changes with energy, and not on its length. The second set of values has scattering in proportion to the density of states, which in doped crystals missed measurements by more, nearly always falling short, and sometimes had the wrong sign.", "Doping only moves the Fermi level in the static crystal's bands, which is crude at 10²¹ per cm³. Phonon drag and polarons are left out, and whether the crystal can be so doped or so heated isn't calculated.", "The remaining notes are on the crystal's structure and ground state.", "The gap in r²SCAN is typically 20 to 30% too narrow, by our tests."], "caution": "Some of these results are doubtful; see the notes after them.", "values": {"net_doping_per_cm3": [1e+18, 1e+19, 1e+20, 1e+21], "seebeck_coefficient_microvolt_per_K": {"300 K": [701, 503, 308, 129], "600 K": [767, 569, 370, 173], "900 K": [798, 600, 401, 203]}, "seebeck_coefficient_with_scattering_by_density_of_states_microvolt_per_K": {"300 K": [627, 429, 237, 85], "600 K": [732, 534, 337, 153], "900 K": [778, 580, 382, 189]}, "seebeck_coefficient_by_axis_microvolt_per_K": {"best conducting": {"300 K": [704, 506, 310, 128], "600 K": [763, 564, 366, 166], "900 K": [787, 589, 390, 190]}, "second": {"300 K": [702, 504, 311, 142], "600 K": [783, 585, 387, 192], "900 K": [822, 623, 425, 228]}, "third": {"300 K": [679, 480, 284, 97], "600 K": [752, 554, 356, 166], "900 K": [803, 605, 407, 214]}}, "conductivity_over_relaxation_time_1e18_per_ohm_m_s": {"300 K": [0.0086, 0.086, 0.84, 7.1], "600 K": [0.0059, 0.059, 0.58, 5.2], "900 K": [0.0045, 0.045, 0.45, 4.1]}, "conductivity_over_relaxation_time_by_axis_1e18_per_ohm_m_s": {"best conducting": {"300 K": [0.017, 0.17, 1.7, 14], "600 K": [0.012, 0.12, 1.1, 10], "900 K": [0.0086, 0.086, 0.85, 7.7]}, "second": {"300 K": [0.006, 0.06, 0.59, 5.1], "600 K": [0.0045, 0.045, 0.44, 4.1], "900 K": [0.0038, 0.038, 0.37, 3.5]}, "third": {"300 K": [0.0028, 0.028, 0.27, 1.9], "600 K": [0.0016, 0.016, 0.16, 1.3], "900 K": [0.0012, 0.012, 0.12, 1.1]}}, "fermi_level_below_the_valence_band_top_eV": {"300 K": [-0.15, -0.09, -0.03, 0.05], "600 K": [-0.36, -0.24, -0.12, 0.01], "900 K": [-0.58, -0.41, -0.23, -0.03]}, "conductivity_mass_in_electron_masses": {"300 K": [3.3, 3.3, 3.4, 4.0], "600 K": [4.8, 4.8, 4.8, 5.4], "900 K": [6.2, 6.2, 6.3, 6.9]}, "seebeck_mass_in_electron_masses": {"300 K": [5.0, 5.0, 5.0, 4.9], "600 K": [4.2, 4.2, 4.1, 3.8], "900 K": [3.5, 3.5, 3.5, 3.3]}, "highest_power_factor_over_relaxation_time_1e10_W_per_m_K2_s": {"300 K": 13, "600 K": 16, "900 K": 17}, "doping_at_that_power_factor_per_cm3": {"300 K": 6e+20, "600 K": 8e+20, "900 K": 1e+21}, "seebeck_coefficient_at_that_power_factor_microvolt_per_K": {"300 K": 165, "600 K": 190, "900 K": 203}, "gap_of_these_bands_eV": 2.42}, "structure": {"cell": {"a": 6.529, "b": 6.843, "c": 7.091, "alpha": 91.83, "beta": 112.16, "gamma": 94.39}, "sites": [["Ag", "2i", 0.2327, 0.1306, 0.4544], ["Ag", "2i", 0.2549, 0.6505, 0.181], ["Cr", "2i", 0.2555, 0.1594, 0.9809], ["Cr", "2i", 0.3, 0.6559, 0.6852], ["O", "2i", 0.0463, 0.6394, 0.6637], ["O", "2i", 0.1278, 0.3508, -0.0031], ["O", "2i", 0.1666, 0.0674, 0.7485], ["O", "2i", 0.231, 0.0016, 0.1398], ["O", "2i", 0.343, 0.7955, 0.5174], ["O", "2i", 0.3882, 0.4424, 0.6659], ["O", "2i", 0.4609, 0.7566, 0.9358]], "relaxed_in": "r²SCAN", "starting_structure": "a measured one from the Crystallography Open Database"}, "ground_state": {"method": "r²SCAN", "program": "dft", "energy_above_hull_meV_per_atom": 0, "magnetic_order": "none"}, "notes_on_the_results": {"notes": ["The bands are r²SCAN's, corrected by a fit to HSE06's own levels at 40 k-points. Near the edges the fit misses a point that is left out of it by about 6 meV, on average.", "The bands have a gap of 2.42 eV, against a gap of 1.43 eV in r²SCAN with spin–orbit coupling.", "Within 0.3 eV of their top, the valence bands have maxima at a point near k = (−0.08, 0.07, 0.35) (2 valleys), at a point near k = (0.43, 0.07, −0.55) (2 valleys, 0.15 eV lower) and at a point near k = (0.45, 0.18, −0.47) (2 valleys, 0.27 eV lower). Here k is in the reciprocal axes of the conventional cell. Valleys with a barrier of under 15 meV between them count as one.", "The highest power factor is sought among the dopings of 10¹⁷ to 10²¹ per cm³ that give the coefficient the carriers' own sign, and leave the Fermi level within 0.5 eV of the gap. At 900 K it is still rising at one of those limits."]}, "run_times": {"this_property": ["r²SCAN+SOC single point with band energies, 9 runs (22 atoms, 36 k-points): from 28 s (bands at 10 k-points) to 76 s (bands at 55 k-points) on 16 vCPUs (Intel Xeon), summing to 8.8 min.", "Gaussian-process model of a hybrid's correction to the bands, 3 runs: 1 to 3 s each on 4 vCPUs (AMD EPYC), summing to 7 s.", "HSE06+SOC single point with band energies, 5 runs (22 atoms, 18 k-points, bands at 6 k-points, light settings): 2.4 to 3.5 min each on 32 vCPUs (Intel Xeon), summing to 15 min.", "BoltzTraP2, band interpolation and Boltzmann transport (22 atoms, 18 bands, 341 irreducible k-points): 4 s on 4 vCPUs (AMD EPYC).", "BoltzTraP2, band interpolation and search for valleys (22 atoms, 18 bands, 341 irreducible k-points): 2 s on 4 vCPUs (AMD EPYC).", "Together these used 10 vCPU-hours."]}}